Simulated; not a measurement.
{"formula": "Na5Li3Cl8", "space_group": "R-3m", "property": "spin–orbit splittings at the band edges", "method": {"name": "r²SCAN with spin–orbit coupling", "program": "dft", "known_error": "In our tests on 11 semiconductors with no atom heavier than tellurium, r²SCAN's split-off energies were typically 5% under the measured ones (in Carrier and Wei, arXiv:cond-mat/0403409), while its gaps are usually too narrow, and its spin splittings have had only one test against measurement (Sakano et al., arXiv:1205.3005)."}, "notes": ["The bands, and so the gap, were made self-consistent with spin–orbit coupling, with no atom moved.", "The crystal has an inversion, which with time reversal keeps every level twofold, so no band's spins are split.", "The remaining notes are on the crystal's structure and ground state.", "The gap of a halide in r²SCAN is typically 25 to 35% too narrow, by our tests."], "caution": "Some of these results are doubtful; see the notes after them.", "structure": {"cell": {"a": 7.674, "c": 18.889}, "sites": [["Na", "3a", 0, 0, 0], ["Na", "3b", 0, 0, 0.5], ["Na", "9d", 0.5, 0, 0.5], ["Li", "9e", 0.5, 0, 0], ["Cl", "6c", 0, 0, 0.2562], ["Cl", "18h", 0.1621, 0.8379, 0.5879]], "relaxed_in": "r²SCAN", "starting_structure": "a calculated one from the Alexandria database"}, "values": {"r²SCAN_gap_without_the_coupling_eV": 6.29, "r²SCAN_gap_with_the_coupling_eV": 6.24, "valence_top_at": "Γ", "conduction_bottom_at": "Γ", "valence_spin_splitting_meV": 0, "valence_spin_splitting_coefficient_α_eV_Å": 0, "conduction_spin_splitting_meV": 0, "conduction_spin_splitting_coefficient_α_eV_Å": 0}, "ground_state": {"method": "r²SCAN", "program": "dft", "energy_above_hull_meV_per_atom": 17, "magnetic_order": "none"}, "notes_on_the_results": {"notes": ["Without the coupling, the valence edge at Γ has three levels within 7.0 meV. With it, the second pair of levels there lies 4.5 meV lower than the first, and the third 129 meV lower. The closest fit to one threefold level has a split-off energy of 127 meV. That doesn't count as a value, since without the coupling another level lies only 264 meV beyond them, and may be among those pairs.", "Without the coupling, the conduction edge isn't a threefold level that lies clear of the other bands, so it gets no split-off energy."]}, "run_times": {"this_property": ["r²SCAN+SOC single point with band energies (16 atoms, 3×3×3 k-mesh, with a search for the band edges over many further k-points): 7 s on 16 vCPUs (Intel Xeon)."]}}